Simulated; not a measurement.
{"formula": "RbNa2BeF6", "space_group": "C2/c", "property": "band gap", "method": {"name": "HSE06, without phonons or spin–orbit coupling", "program": "dft", "known_error": "We have no test on such magnets, and in our tests on 44 magnetic insulators of 3d metals HSE06 missed the measured gap by 0.7 eV on average."}, "notes": ["The least direct gap is taken within one spin.", "Coordinates of k are in the reciprocal axes of the conventional cell.", "The remaining notes are on the crystal's structure and ground state.", "r²SCAN can choose the wrong magnetic order, or give one to a crystal that really has none."], "caution": "The crystal's structure or ground state is in some doubt; see the notes after the results.", "values": {"band_gap_eV": 3.57, "gap_type": "indirect", "valence_top_at": "Γ", "conduction_bottom_at": "zone-boundary point k = (0.5, 0.5, 0)", "least_direct_gap_eV": 3.6, "least_direct_gap_at": "Γ", "sizes_of_the_largest_moments_within_atomic_spheres_μB": {"F": 0.48}}, "structure": {"cell": {"a": 9.714, "b": 12.709, "c": 6.539, "beta": 115.97}, "sites": [["Rb", "4e", 0, 0.1043, 0.25], ["Na", "8f", 0.1287, 0.3933, 0.0845], ["Be", "4e", 0, 0.8335, 0.25], ["F", "8f", 0.0688, 0.2343, 0.9671], ["F", "8f", 0.0949, 0.4506, 0.3918], ["F", "8f", 0.124, 0.0926, 0.7341]], "relaxed_in": "r²SCAN", "starting_structure": "a calculated one from the Alexandria database"}, "ground_state": {"method": "r²SCAN", "program": "dft", "energy_above_hull_meV_per_atom": 68, "band_gap_eV": 1.69, "magnetic_order": "ferromagnetic", "kind_of_order_is_decided_in_this_method": false}, "notes_on_the_results": {"notes": ["Both edges belong to the minority spin.", "The remaining notes are on the crystal's structure and ground state.", "The magnetic order is undecided, since the lowest states are too close to rank with confidence."]}, "run_times": {"this_property": ["HSE06 single point with band energies (20 atoms, 24 k-points, bands at 4 k-points, spin-polarised): 54 s on 16 vCPUs (Intel Xeon)."]}}